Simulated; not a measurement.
{"formula": "Na6VI8", "space_group": "Fm-3m", "property": "orbital make-up of the electronic states", "method": {"name": "r²SCAN+U+rVV10 (U = 1 eV on V), with Löwdin's projections of the states", "program": "our DFT code", "known_error": "In our tests on eleven compounds of Cr to Ni, VASP's U, which acts on other orbitals than our DFT code's, gave the d states 1 to 9 points more of the valence edge, in one made the lowest empty state another band's, and moved the d states' centre up by up to 0.4 eV and the anion's p down by up to 0.6 in the five where those were compared, while another choice of orbitals often changes a share by 10 to 60% of itself."}, "notes": ["Our DFT code projects the states on free atoms' orbitals, made orthogonal by Löwdin's method, and our own script averages over energy, so counts and shares are approximate.", "A shell's centre is the mean energy of the middle 80% of its filled states, over all its element's atoms, and its marks are the means around their 10% and 90% points. Its count includes its share of the bonds, so a formally empty shell has one too.", "Energies are from the valence-band top, and states are counted down to −17 eV. A shell may have gaps between its marks, so its centre is a mean and needn't be a level. Weight in a distant band can pull a mark far out, and the centre too.", "The U lowers the filled states of the shell that it acts on and raises the empty ones, so these figures depend on its size.", "The shares of the highest filled and the lowest empty state are means over any states that are degenerate with them. Those within 0.3 eV can differ, since a flatter band nearby can outweigh that state.", "The rest of the states lies in shells that aren't named, such as most elements' outer s, or in no orbital, as between the atoms. Most metals' empty p shells aren't projected on, so their neighbours' counts and shares take in part of that weight.", "These states are calculated without spin–orbit coupling, which would split I 5p.", "The remaining notes are on the crystal's structure and ground state.", "In our tests on five chlorides and bromides, the gap in r²SCAN with a U was up to 1.5 eV too narrow.", "r²SCAN+U+rVV10 can choose the wrong magnetic order, or give one to a crystal that really has none."], "caution": "The crystal's structure or ground state is in some doubt; see the notes after the results.", "values": {"filled_shells": {"V 3d": {"electrons_per_atom": 3.7, "centre_eV": -0.5, "lower_mark_eV": -2.3, "upper_mark_eV": 0.0}, "I 5p": {"electrons_per_atom": 5.6, "centre_eV": -1.78, "lower_mark_eV": -2.9, "upper_mark_eV": -0.9}}, "shares_within_0.3_eV_of_the_valence_band_top_percent": {"V 3d": 82, "I 5p": 17, "the rest": 2}, "shares_within_0.3_eV_of_the_conduction_band_bottom_percent": {"V 3d": 79, "I 5p": 16, "the rest": 5}, "shares_of_the_highest_filled_state_percent": {"V 3d": 81, "I 5p": 18, "the rest": 1}, "shares_of_the_lowest_empty_state_percent": {"V 3d": 79, "I 5p": 13, "the rest": 8}}, "structure": {"cell": {"a": 12.659}, "sites": [["Na", "24d", 0, 0.25, 0.25], ["V", "4a", 0, 0, 0], ["I", "8c", 0.25, 0.25, 0.25], ["I", "24e", 0.2308, 0, 0]], "relaxed_in": "r²SCAN+U+rVV10 (U = 1 eV on V)", "starting_structure": "a calculated one, made by putting other elements into a structure from the Materials Project or the Crystallography Open Database and relaxing it with the learned potential PET-OMat"}, "ground_state": {"method": "r²SCAN+U+rVV10", "program": "our DFT code", "energy_above_hull_meV_per_atom": 15, "magnetic_order": "antiferromagnetic", "kind_of_order_is_decided_in_this_method": false}, "notes_on_the_results": {"notes": ["The remaining notes are on the crystal's structure and ground state.", "The magnetic order is undecided, since the lowest states are too close to rank with confidence. The spins lie 9.0 Å or more apart and hardly couple, so they would be paramagnetic at all but the lowest temperatures.", "The gap depends on the order: in r²SCAN+U+rVV10 and on the same k-points, another state, with a net moment of 3.0 μB per formula unit, has a gap that is 0.08 eV narrower."]}, "run_times": {"this_property": ["Our DFT code, r²SCAN+U+rVV10 single point with density of states (30 atoms, 3×3×3 k-mesh, 245-point k-mesh for the density of states, spin-polarised): 2.7 min on 16 vCPUs (Intel Xeon)."]}}